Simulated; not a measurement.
{"formula": "LaRhCuGaSn", "space_group": "P4/nmm", "property": "Bader charges", "method": {"name": "r²SCAN, with Bader's analysis of the density", "program": "our DFT code", "known_error": "In our tests on over 100 crystals, our DFT code's and VASP's mean charges of an element differed by 0.01 e in the median, and by about 0.3 e at most, in perchlorates, where our DFT code's match a calculation with all the electrons."}, "notes": ["A Bader charge is not an oxidation state: in a salt it's usually smaller, and in an alloy it also counts how the atoms share the space.", "Our own script averages the atoms' charges, and gives any maximum of the density on a bond between two like atoms of a non-metal or metalloid to those atoms.", "Electrons between the atoms, as in an electride, count as an atom's unless the density has a maximum there.", "The values leave out spin–orbit coupling."], "structure": {"origin_choice": 2, "cell": {"a": 4.496, "c": 9.981}, "sites": [["La", "2c", 0.25, 0.25, 0.2356], ["Rh", "2c", 0.25, 0.25, 0.6447], ["Cu", "2a", 0.75, 0.25, 0], ["Ga", "2c", 0.25, 0.25, 0.8888], ["Sn", "2b", 0.75, 0.25, 0.5]], "relaxed_in": "r²SCAN", "starting_structure": "a calculated one from the Open Quantum Materials Database"}, "values": {"mean_charges_e": {"La": 1.58, "Rh": -1.17, "Cu": -0.42, "Ga": -0.18, "Sn": 0.2}, "mean_basin_volumes_Å3": {"La": 22.3, "Rh": 22.9, "Cu": 16.9, "Ga": 18.1, "Sn": 20.6}}, "ground_state": {"method": "r²SCAN", "program": "our DFT code", "energy_above_hull_meV_per_atom": 68, "magnetic_order": "none"}, "run_times": {"this_property": ["Our DFT code, r²SCAN single point with Bader charges (10 atoms, 432 k-points): 70 s on 4 vCPUs (Intel Xeon)."]}}